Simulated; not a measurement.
{"formula": "AgIn2SbTe2", "space_group": "Cmc2_1", "property": "point defect", "of": {"defect": "Sr on Ag's site"}, "method": {"name": "r²SCAN+rVV10 supercell at one k-point, searched from several starting structures in PBEsol, corrected for its size, and set against HSE06's band edges", "program": "VASP 6.6.1, with our DFT code for the band edges and the permittivity, and pydefect 0.10.1 for the correction"}, "notes": ["Charges from +1 to −1 were calculated, in a supercell of 48 atoms whose images lie 10.9 Å apart. There, at one mean-value k-point, away from Γ, VASP relaxed eleven defect structures with PBEsol, and then, with r²SCAN+rVV10, the best at each charge that the defect held. A relaxation stops, often at its first step in the second functional, once it is predicted to gain under 4 meV more in the first or 8 meV in the second, and that gain is counted. One that runs out of steps may have up to 50 meV left. The size correction (after Kumagai and Oba) uses a static permittivity of 13.1 to 16.0 by axis, from our DFT code's perturbation theory with r²SCAN. That functional gives this crystal a direct gap of only 0.37 eV, so the permittivity is a rough one, from a coarse k-mesh that avoids the points of high symmetry.", "The remaining notes are on the crystal's structure and ground state.", "r²SCAN+rVV10 puts Cu's and Ag's filled d levels too high, so such a compound's gap is typically 0.6 to 1.1 eV too narrow, and can close."], "caution": "Some of these results are doubtful; see the notes after them.", "values": {"host_band_gap_eV": 0.47, "stable_charges": [1, 0], "transition_levels": [{"charges": "+1/0", "above_valence_band_eV": 0.47, "below_conduction_band_eV": 0.01, "kind": "shallow donor"}], "formation_energy_with_fermi_level_at_valence_band_top_eV": {"+1": 1.37, "0": 1.84, "-1": 2.66}, "formation_energy_with_fermi_level_in_mid_gap_eV": 1.61, "growth_for_these_energies": {"favours_the_defect": "most", "chemical_potentials_from_elements_at_0_K_eV": {"Sr": -3.6, "Ag": 0.0}, "in_equilibrium_with": ["the phases into which the crystal would decompose, in its place", "elemental Ag", "elemental Sb", "solid InTe (structure by analogy)", "solid InSb from the Materials Project", "solid SrTe from the Materials Project"]}}, "structure": {"cell": {"a": 13.727, "b": 7.895, "c": 7.571}, "sites": [["Ag", "4a", 0, 0.1789, 0], ["In", "8b", 0.154, 0.3202, 0.4859], ["Sb", "4a", 0, 0.1376, 0.3532], ["Te", "8b", 0.168, 0.3369, 0.8666]], "relaxed_in": "r²SCAN+rVV10", "starting_structure": "a calculated one from the Alexandria database"}, "ground_state": {"method": "r²SCAN+rVV10", "program": "our DFT code", "energy_above_hull_meV_per_atom": 85, "magnetic_order": "none"}, "notes_on_the_results": {"notes": ["Aligned by the mean electrostatic potential, HSE06's valence-band top lies 0.17 eV below r²SCAN+rVV10's, and its conduction-band bottom 0.07 eV above r²SCAN+rVV10's, whose gap is 0.23 eV with the supercell's settings. These values leave out spin–orbit coupling, which narrows the ground state's gap by 0.08 eV. Unless it is said below, a deep level stays put while those edges move, so its depth changes by that edge's shift.", "The level (+1/0) is shallow: no deeper state of its electron was found by a search that began in PBEsol, and a hydrogen-like model with a calculated band mass of 0.098 free-electron masses binds it by under 0.01 eV. No negative state was found to be stable in the gap (though the crossing (+1/−1) lies only 0.17 eV inside the conduction band).", "At a charge of +1, it has 3 Sb at 3.10 to 3.60 Å and 2 Te at 3.14 Å, where Ag had 2 Sb at 2.69 to 2.73 Å and 2 Te at 2.81 Å, and lies 1.1 Å off the site, and one Te atom has moved 0.8 Å away from the defect's site.", "At a charge of −1 it or the atoms near it can rearrange, but the best such structure that was found misses being stable by 0.36 eV where it comes nearest: it has 3 Sb at 3.11 to 3.32 Å, 2 Te at 3.14 Å, 2 In at 3.61 to 3.64 Å and 1 Ag at 3.67 Å, where Ag had 2 Sb at 2.69 to 2.73 Å and 2 Te at 2.81 Å, and lies 1.5 Å off the site, and one Sb atom has moved 1.4 Å towards the defect's site, and two Sb have formed a bond of 3.03 Å.", "These energies put the crystal 85 meV per atom above its competing phases of other formulas, so it is taken as level with them, which narrows the chemical potentials' range or fixes them.", "No growth is in equilibrium with so unstable a crystal. Its own atoms' chemical potentials are on average 0.08 eV higher than those that are used, and one element's may be many times that, which would shift the formation energies, but not the levels.", "With so narrow a gap in r²SCAN the bands are far from parabolic, so the band mass is rough, and so is a shallow level's depth. Only the nearest neighbours are listed, so longer bonds may be left out."], "on_the_method": {"known_error": "Twenty donors' levels were 0.15 eV from measured ones on average, but the seven deeper than 0.1 eV were 0.4 off and the worst 1.4; formation energies were 0.5 eV off for Schottky and Frenkel pairs, nearly all in halides, and a like calculation of neutral oxygen vacancies was 0.8 eV off."}}, "run_times": {"this_property": ["Our DFT code, r²SCAN single point, 2 runs (12 atoms): 17 s (3×3×3 k-mesh) and 32 s (96 k-points) on 4 vCPUs (AMD EPYC).", "Our DFT code, r²SCAN single point with band energies (12 atoms, 72 k-points, bands at 76 k-points): 24 s on 16 vCPUs (AMD EPYC).", "Our DFT code, r²SCAN single point with band energies, 5 runs (12 atoms, 72 k-points): from 34 s (bands at 7 k-points) to 37 s (bands at 10 k-points) on 4 vCPUs (AMD EPYC), summing to 2.9 min.", "Our DFT code, HSE06 single point with band energies, 2 runs (12 atoms, 36 k-points): 3.8 min (bands at 4 k-points) and 5.8 min (bands at 3 k-points) on 16 vCPUs (Intel Xeon).", "Our DFT code, HSE06 single point (12 atoms, 36 k-points): 4.2 min on 16 vCPUs (Intel Xeon).", "Our DFT code, r²SCAN single point with band energies (12 atoms, 60 k-points, bands at 4 k-points): 22 s on 4 vCPUs (Intel Xeon).", "Our DFT code, r²SCAN DFPT permittivity and Born charges with their ground state (12 atoms, 3×3×3 k-mesh): 3.1 min on 16 vCPUs (AMD EPYC).", "Our DFT code, r²SCAN DFPT Γ-point phonons with their ground state (12 atoms, 3×3×3 k-mesh): 54 min on 16 vCPUs (Intel Xeon).", "pydefect, finite-size charge corrections, 10 runs: 2 to 4 s each on 4 vCPUs (Intel Xeon), summing to 26 s.", "Its runs, timed or not, include those on the perfect crystal, and any on an element, but not those behind its hull of competing phases."]}}